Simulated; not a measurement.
{"formula": "CsZnBr3", "space_group": "C2/m", "property": "band gap under pressure", "method": {"name": "r²SCAN+rVV10, from cells of slightly less and more volume with the shape and atoms relaxed, at 0 K", "program": "dft", "known_error": "In our tests of r²SCAN on nine mostly stiff crystals without moments, the gap's dE/d ln V was on average 1.0 eV from the measured one and its dE/dP 7 meV per GPa, though a soft crystal's error per GPa can be many times that."}, "notes": ["The remaining notes are on the crystal's structure and ground state.", "The gap of a halide in r²SCAN+rVV10 is typically 25 to 35% too narrow, by our tests."], "caution": "Some of these results are doubtful; see the notes after them.", "values": {"gap_slope_with_pressure_meV_per_GPa": -33.0, "gap_slope_with_log_volume_eV": 0.43, "least_direct_gap_slope_with_log_volume_eV": 0.43, "hydrostatic_bulk_modulus_GPa": 13.0}, "structure": {"cell": {"a": 11.791, "b": 10.12, "c": 5.748, "beta": 90.12}, "sites": [["Cs", "4i", 0.1777, 0, 0.7397], ["Zn", "4g", 0, 0.3379, 0], ["Br", "4i", 0.3912, 0, 0.2294], ["Br", "8j", 0.1194, 0.2111, 0.2426]], "relaxed_in": "r²SCAN+rVV10", "starting_structure": "a calculated one from the Open Quantum Materials Database"}, "ground_state": {"method": "r²SCAN+rVV10", "program": "dft", "energy_above_hull_meV_per_atom": 0, "band_gap_eV": 4.26, "magnetic_order": "none"}, "notes_on_the_results": {"notes": ["With 2% less and more volume (steps of 0.02 in ln V), and the shape and atoms relaxed, the pressure changes by +0.28 and −0.24 GPa, which is a bulk modulus of 13.0 GPa. Each 1% of volume changes a by 0.53%, b by 0.13% and c by 0.35%, and the angles too.", "The r²SCAN+rVV10 gap changes by −9 meV when squeezed and by +8 meV when stretched, so dE/d ln V is 0.43 eV and dE/dP is −33.0 meV per GPa.", "The gap stays direct, so the least direct gap has nearly the same slope.", "A slope of under 1 eV in the volume is within the method's error, so even its sign is unsure.", "The remaining notes are on the crystal's structure and ground state.", "Learned potentials relaxed some other structures of this formula and put them higher, and DFT didn't calculate them, so one may still be lower."]}, "run_times": {"this_property": ["r²SCAN+rVV10 relaxation in a fixed cell, 9 runs (10 atoms, 120 k-points): from 5 s (1 step) to 32 s (3 steps) on 16 vCPUs, summing to 2.4 min.", "r²SCAN+rVV10 single point with band energies, 3 runs (10 atoms, 30 k-points, bands at 48 k-points): 8 to 23 s each on 16 vCPUs (Intel Xeon), summing to 46 s.", "Together these used 51 vCPU-minutes."]}}